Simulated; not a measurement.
{"series": "the O 1s line of O that is bonded to three Hf and one Si at an interface, from that of the amorphous SiO₂ there, by the stack", "what_changes": "the stack, and the atom's own place and strain", "about": "These values are gathered from the members' own records, and the series may have further members that aren't given here. A pair of members is compared in the methods that have both. The methods disagree on it if two put it in opposite orders, each by more than any stated margin, and it's otherwise too close to tell if one is within that margin. Signs are counted likewise. A percentage is null where the mean size is within the margin. Agreement between methods doesn't show that they're right.", "quantities": [{"quantity": "its shift, in eV", "methods_and_checks": [{"for": ["O186 in a stack of HfO₂/SiO₂ on Si(001) (model 2), 1.9 Å into the amorphous HfO₂ from interface 2", "O200 in a stack of HfO₂/SiO₂ on Si(001), 2.0 Å into the amorphous HfO₂ from interface 2"], "about": "XPS binding energies by ΔSCF in VASP 6.6.1, with plane waves to 420 eV and PAW potentials, in the screened hybrid HSE06, the meta-GGA r²SCAN and the GGA PBEsol, each self-consistent. A binding energy is the total energy with one core electron taken from one atom, less the ground state's, with the atoms held. The valence electrons relax about the hole. The hole is spherical and has no spin, and the other core electrons are frozen, so there are no multiplets, spin–orbit splittings, satellites or widths. The structures were relaxed beforehand in our DFT code's HSE06. The runs have the one k-point (¼, ¼, ¼). The electron leaves the cell, and the hole's periodic images are removed by this study's own solution of Komsa and Pasquarello's model, with the layers' calculated optical permittivities. That leaves a lone hole at its nearest interface, with the thick layer on each side going on for ever, and with any layer of under 8.5 Å between them as it is. No layer has free carriers. Each binding energy is calculated as a difference from the same line in a gas, and put on an absolute scale by the measured O 1s at 539.9 eV in H₂O (as given in Huang, J. Chem. Theory Comput., 20, 7990, 2024). A shift uses no measured value. The valence edge of Si is its bulk's, at the layer's middle in the clean stack, in each functional's own bands, and a crystal's includes spin–orbit coupling. Its distance from this cell's last filled level is our DFT code's, with r²SCAN's for PBEsol. A measurement from the Fermi level is higher by that level's height over the edge. Against measurements, this study's HSE06 values (r²SCAN's at metals) were off on average by 0.32 eV (28.4%) in 55 shifts of atoms at interfaces or defects (with the right sign in 50 of the 51 of 0.3 eV or more), 0.33 eV (12.1%) in 16 shifts between layers (with the right sign in 16 of the 16 of 0.3 eV or more) and 0.42 eV (42% of a typical shift of 1 eV) in 38 lines counted from another element's or from a metal's Fermi level. Our marks are 25% with nine right signs in ten for each of the first two groups, and 0.5 eV for the third. By those, the first misses. Without GeO₂'s values, whose miss led us to change Ge's PAW file, the first group was 0.29 eV (26.6%) off, and the first misses. 49 more measured values have no calculated one. A measured peak's assignment to a bonding is itself often inferred, and some were measured on another shell, as Ga's and Ge's 3d. Of the shifts in the first two groups, O's 12 were 0.50 eV (32.1%) off. As a test of the frozen core, HSE06's shifts between gas molecules were set against all-electron ΔSCF in PySCF: O 1s was, on average over 15 shifts, 0.02 eV (1%) off. Each value is one atom's, in one small model, and atoms of one bonding differ by a few tenths of an eV in a glass. The core is frozen but for the hole."}, {"for": ["O200 in a stack of HfO₂/SiO₂ on Si₀.₅Ge₀.₅(001), 2.0 Å into the amorphous HfO₂ from interface 2"], "about": "XPS binding energies by ΔSCF in VASP 6.6.1, with plane waves to 420 eV and PAW potentials, in the screened hybrid HSE06, the meta-GGA r²SCAN and the GGA PBEsol, each self-consistent. A binding energy is the total energy with one core electron taken from one atom, less the ground state's, with the atoms held. The valence electrons relax about the hole. The hole is spherical and has no spin, and the other core electrons are frozen, so there are no multiplets, spin–orbit splittings, satellites or widths. The structures were relaxed beforehand in our DFT code's HSE06. The runs have the one k-point (¼, ¼, ¼). The electron leaves the cell, and the hole's periodic images are removed by this study's own solution of Komsa and Pasquarello's model, with the layers' calculated optical permittivities. That leaves a lone hole at its nearest interface, with the thick layer on each side going on for ever, and with any layer of under 8.5 Å between them as it is. No layer has free carriers. Each binding energy is calculated as a difference from the same line in a gas, and put on an absolute scale by the measured O 1s at 539.9 eV in H₂O (as given in Huang, J. Chem. Theory Comput., 20, 7990, 2024). A shift uses no measured value. The valence edge of Si₀.₅Ge₀.₅ is its bulk's, at the layer's middle in the clean stack, in each functional's own bands, and a crystal's includes spin–orbit coupling. Its distance from this cell's last filled level is our DFT code's, with r²SCAN's for PBEsol. A measurement from the Fermi level is higher by that level's height over the edge. Against measurements, this study's HSE06 values (r²SCAN's at metals) were off on average by 0.32 eV (28.4%) in 55 shifts of atoms at interfaces or defects (with the right sign in 50 of the 51 of 0.3 eV or more), 0.33 eV (12.1%) in 16 shifts between layers (with the right sign in 16 of the 16 of 0.3 eV or more) and 0.42 eV (42% of a typical shift of 1 eV) in 38 lines counted from another element's or from a metal's Fermi level. Our marks are 25% with nine right signs in ten for each of the first two groups, and 0.5 eV for the third. By those, the first misses. Without GeO₂'s values, whose miss led us to change Ge's PAW file, the first group was 0.29 eV (26.6%) off, and the first misses. 49 more measured values have no calculated one. A measured peak's assignment to a bonding is itself often inferred, and some were measured on another shell, as Ga's and Ge's 3d. Of the shifts in the first two groups, O's 12 were 0.50 eV (32.1%) off. As a test of the frozen core, HSE06's shifts between gas molecules were set against all-electron ΔSCF in PySCF: O 1s was, on average over 15 shifts, 0.02 eV (1%) off. Each value is one atom's, in one small model, and atoms of one bonding differ by a few tenths of an eV in a glass. The core is frozen but for the hole."}, {"for": ["O200 in a stack of HfO₂/SiO₂ on Si₀.₇₅Ge₀.₂₅(001), 2.0 Å into the amorphous HfO₂ from interface 2"], "about": "XPS binding energies by ΔSCF in VASP 6.6.1, with plane waves to 420 eV and PAW potentials, in the screened hybrid HSE06, the meta-GGA r²SCAN and the GGA PBEsol, each self-consistent. A binding energy is the total energy with one core electron taken from one atom, less the ground state's, with the atoms held. The valence electrons relax about the hole. The hole is spherical and has no spin, and the other core electrons are frozen, so there are no multiplets, spin–orbit splittings, satellites or widths. The structures were relaxed beforehand in our DFT code's HSE06. The runs have the one k-point (¼, ¼, ¼). The electron leaves the cell, and the hole's periodic images are removed by this study's own solution of Komsa and Pasquarello's model, with the layers' calculated optical permittivities. That leaves a lone hole at its nearest interface, with the thick layer on each side going on for ever, and with any layer of under 8.5 Å between them as it is. No layer has free carriers. Each binding energy is calculated as a difference from the same line in a gas, and put on an absolute scale by the measured O 1s at 539.9 eV in H₂O (as given in Huang, J. Chem. Theory Comput., 20, 7990, 2024). A shift uses no measured value. The valence edge of Si₀.₇₅Ge₀.₂₅ is its bulk's, at the layer's middle in the clean stack, in each functional's own bands, and a crystal's includes spin–orbit coupling. Its distance from this cell's last filled level is our DFT code's, with r²SCAN's for PBEsol. A measurement from the Fermi level is higher by that level's height over the edge. Against measurements, this study's HSE06 values (r²SCAN's at metals) were off on average by 0.32 eV (28.4%) in 55 shifts of atoms at interfaces or defects (with the right sign in 50 of the 51 of 0.3 eV or more), 0.33 eV (12.1%) in 16 shifts between layers (with the right sign in 16 of the 16 of 0.3 eV or more) and 0.42 eV (42% of a typical shift of 1 eV) in 38 lines counted from another element's or from a metal's Fermi level. Our marks are 25% with nine right signs in ten for each of the first two groups, and 0.5 eV for the third. By those, the first misses. Without GeO₂'s values, whose miss led us to change Ge's PAW file, the first group was 0.29 eV (26.6%) off, and the first misses. 49 more measured values have no calculated one. A measured peak's assignment to a bonding is itself often inferred, and some were measured on another shell, as Ga's and Ge's 3d. Of the shifts in the first two groups, O's 12 were 0.50 eV (32.1%) off. As a test of the frozen core, HSE06's shifts between gas molecules were set against all-electron ΔSCF in PySCF: O 1s was, on average over 15 shifts, 0.02 eV (1%) off. Each value is one atom's, in one small model, and atoms of one bonding differ by a few tenths of an eV in a glass. The core is frozen but for the hole."}], "members": [{"member": "O186 in a stack of HfO₂/SiO₂ on Si(001) (model 2), 1.9 Å into the amorphous HfO₂ from interface 2", "note": "The disorder of so small a cell leaves a built-in field of about 0.6 V/nm in the film, in HSE06, which shifts its levels with depth.", "HSE06": -0.71, "r²SCAN": -0.73, "PBEsol": -0.74}, {"member": "O200 in a stack of HfO₂/SiO₂ on Si(001), 2.0 Å into the amorphous HfO₂ from interface 2", "HSE06": -0.22, "r²SCAN": -0.3, "PBEsol": -0.27}, {"member": "O200 in a stack of HfO₂/SiO₂ on Si₀.₅Ge₀.₅(001), 2.0 Å into the amorphous HfO₂ from interface 2", "HSE06": -0.28, "r²SCAN": -0.33, "PBEsol": -0.31}, {"member": "O200 in a stack of HfO₂/SiO₂ on Si₀.₇₅Ge₀.₂₅(001), 2.0 Å into the amorphous HfO₂ from interface 2", "HSE06": -0.23, "r²SCAN": -0.29, "PBEsol": -0.27}], "agreement": {"margin": 0.1, "all methods": {"on_each_member's_sign": {"agree": 4, "disagree": 0}, "on_each_pair's_order": {"agree": 3, "disagree": 0, "too_close_to_tell": 3}}, "r²SCAN against HSE06": {"on_each_member's_sign": {"agree": 4, "disagree": 0}, "on_each_pair's_order": {"agree": 3, "disagree": 0, "too_close_to_tell": 3}, "mean_difference": -0.0525, "mean_absolute_difference_as_percent_of_the_mean_size": 14.6, "mean_absolute_difference_in_changes_between_members_as_percent_of_their_mean_size": 12.5}, "PBEsol against HSE06": {"on_each_member's_sign": {"agree": 4, "disagree": 0}, "on_each_pair's_order": {"agree": 3, "disagree": 0, "too_close_to_tell": 3}, "mean_difference": -0.0375, "mean_absolute_difference_as_percent_of_the_mean_size": 10.4, "mean_absolute_difference_in_changes_between_members_as_percent_of_their_mean_size": 4.6}}}]}